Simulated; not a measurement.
{"formula": "AlNb3(PO4)6", "space_group": "R3", "property": "electronic permittivity and Born charges", "method": {"name": "HSE06 perturbation theory, with the ions held, on the structure from r²SCAN", "program": "dft", "known_error": "In our tests of HSE06 on 19 crystals without moments, the electronic permittivity was typically 2% from the measured one, and at worst 35% too low."}, "notes": ["The indices and the reflectance, at normal incidence, hold well below the gap and above the vibrations, and the polarisability is by Clausius and Mossotti's relation. A single permittivity is a mean over directions, and the single index and the reflectance follow from the mean electronic permittivity. The principal indices are listed lowest first, and the birefringence is their spread.", "Tensors have x along a and y in the plane of a and b, and a Born tensor is that of the atom at its site's listed position, with a row for each direction of the field. An element's sites are numbered in the structure's order.", "The structure's stability wasn't tested in HSE06.", "The remaining notes are on the crystal's structure and ground state.", "In a wide-gap oxide of Ti, V, Nb, Ta, Mo or W, the gap in r²SCAN is typically 0 to 15% below the measured edge of absorption, by our tests."], "values": {"electronic_permittivity": 3.04, "refractive_index": 1.74, "principal_refractive_indices": [1.722, 1.756, 1.756], "birefringence": 0.034, "reflectance_below_the_gap": 0.074, "electronic_polarisability_Å3_per_formula_unit": 45.5, "electronic_permittivity_tensor": [[3.08, 0, 0], [0, 3.08, 0], [0, 0, 2.96]], "born_charges_e": [{"site": "Al", "mean": 3.82, "tensor": [[3.86, 0.16, 0], [-0.16, 3.86, 0], [0, 0, 3.76]]}, {"site": "Nb1", "mean": 7.02, "tensor": [[7.29, 0.2, 0], [-0.2, 7.29, 0], [0, 0, 6.47]]}, {"site": "Nb2", "mean": 6.72, "tensor": [[6.81, -0.6, 0], [0.6, 6.81, 0], [0, 0, 6.54]]}, {"site": "Nb3", "mean": 7.09, "tensor": [[6.96, 0.26, 0], [-0.26, 6.96, 0], [0, 0, 7.34]]}, {"site": "P1", "mean": 4.65, "tensor": [[5.0, -0.06, 0.07], [-0.11, 4.89, 1.02], [1.26, 1.22, 4.05]]}, {"site": "P2", "mean": 4.61, "tensor": [[4.86, -0.92, 0.45], [-0.76, 4.33, 0.15], [1.03, 0.04, 4.66]]}, {"site": "O1", "mean": -2.42, "tensor": [[-1.37, 0.85, 0.45], [1.39, -4.18, -1.37], [0.72, -1.49, -1.72]]}, {"site": "O2", "mean": -1.75, "tensor": [[-1.42, 0.27, -0.33], [0.26, -1.87, 0.53], [-0.41, 0.47, -1.96]]}, {"site": "O3", "mean": -2.15, "tensor": [[-1.55, 1.03, 0.92], [0.7, -2.32, -1.36], [0.58, -1.35, -2.57]]}, {"site": "O4", "mean": -2.45, "tensor": [[-2.31, 1.51, -0.86], [1.72, -3.23, 1.13], [-1.23, 1.71, -1.81]]}, {"site": "O5", "mean": -2.38, "tensor": [[-4.28, 0.53, -1.47], [0.35, -1.12, 0.06], [-1.67, 0.09, -1.74]]}, {"site": "O6", "mean": -2.25, "tensor": [[-1.36, -0.62, -0.61], [-0.86, -2.53, -1.53], [-0.91, -1.57, -2.88]]}, {"site": "O7", "mean": -2.25, "tensor": [[-3.03, -0.06, -2.1], [-0.05, -1.14, 0.01], [-1.46, 0.17, -2.59]]}, {"site": "O8", "mean": -1.82, "tensor": [[-1.45, -0.42, -0.26], [-0.49, -2.54, -0.53], [-0.42, -0.64, -1.48]]}]}, "structure": {"cell": {"a": 8.595, "c": 22.054}, "sites": [["Al", "3a", 0, 0, 0.0007], ["Nb", "3a", 0, 0, 0.2183], ["Nb", "3a", 0, 0, 0.4995], ["Nb", "3a", 0, 0, 0.7163], ["P", "9b", 0.0046, 0.728, 0.1048], ["P", "9b", 0.015, 0.2958, 0.6089], ["O", "9b", 0.0182, 0.1979, 0.2658], ["O", "9b", 0.0413, 0.8443, 0.0506], ["O", "9b", 0.0322, 0.2003, 0.5522], ["O", "9b", 0.036, 0.8299, 0.764], ["O", "9b", 0.1645, 0.697, 0.116], ["O", "9b", 0.1664, 0.4679, 0.3297], ["O", "9b", 0.164, 0.6919, 0.8302], ["O", "9b", 0.1802, 0.4722, 0.6181]], "relaxed_in": "r²SCAN", "starting_structure": "a calculated one from the Materials Project"}, "ground_state": {"method": "r²SCAN", "program": "dft", "energy_above_hull_meV_per_atom": 0, "magnetic_order": "none"}, "run_times": {"this_property": ["HSE06 single point (34 atoms, 9 k-points): 26 s on 16 vCPUs (Intel Xeon).", "HSE06 DFPT permittivity and Born charges with their ground state (34 atoms, 9 k-points, further k-points of its own for the field's response): 2.3 min on 16 vCPUs (Intel Xeon).", "Together these used 44 vCPU-minutes."]}}